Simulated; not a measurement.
{"formula": "IrAs2", "space_group": "P2_1/c", "property": "relaxed structure and ground state", "method": {"name": "SCAN", "program": "VASP 6.6.1", "in_general": "The crystal is relaxed with density functional theory in VASP, a plane-wave PAW code, using SCAN, a meta-GGA functional, with spin. DFT starts from a learned potential's guess (PET-MAD or PET-OMat) where that lies near the starting structure, and from the starting structure too where the guess goes far. A few collinear magnetic orders are tried wherever a moment survives, and the relaxation keeps the starting symmetry unless such an order lowers it. All this is at 0 K, for perfectly ordered crystals, without zero-point energy, spin–orbit coupling, a Hubbard U or long-range dispersion forces. VASP gives the energies, forces and stresses, and our own optimiser moves the atoms and the cell, with the stress corrected for the finite cutoff."}, "structure": {"cell": {"a": 6.051, "b": 6.062, "c": 6.155, "beta": 112.78}, "sites": [["Ir", "4e", 0.2284, 0.0003, 0.2083], ["As", "4e", 0.1612, 0.1295, 0.8156], ["As", "4e", 0.3461, 0.6264, 0.1247]], "relaxed_in": "SCAN", "starting_structure": "a measured one from the Crystallography Open Database", "before_relaxation": {"space_group": "P2_1/c", "cell": {"a": 6.055, "b": 6.072, "c": 6.159, "beta": 113.2}, "sites": [["Ir", "4e", 0.218, 0, 0.207], ["As", "4e", 0.162, 0.134, 0.818], ["As", "4e", 0.349, 0.625, 0.13]]}}, "values": {"volume_Å3_per_atom": 17.34, "density_g_per_cm3": 10.92, "formation_energy_eV_per_atom": -0.598, "band_gap_eV": 0.89, "least_direct_gap_eV": 1.18, "magnetic_order": "none"}, "measured": ["Measured at an unlisted temperature: a = 6.055 Å, b = 6.072 Å, c = 6.159 Å and β = 113.20° (Acta Chemica Scandinavica, 1971; COD 9009907). The relaxed volume is the same. In the measured cell, the relaxed fractional coordinates put every atom within 0.06 Å of its measured place."], "notes_on_the_results": {"notes": ["Relaxed IrAs₂: space group P2_1/c, 12 atoms in the primitive cell, 17.34 Å³ per atom, 10.92 g/cm³", "Neighbours: Ir has 6 As at 2.42 to 2.50 Å and 1 Ir at 2.95 Å [IrAs₆ octahedron, angles 80 to 105°]. As1 has 3 Ir (2 at 2.42 and 1 at 2.44 Å) and 1 As at 2.46 Å. As2 has 1 As at 2.46 Å and 3 Ir (2 at 2.49 and 1 at 2.50 Å).", "Formation energy: −0.598 eV per atom, from fcc Ir (space group Fm-3m) and grey As (space group R-3m).", "Magnetism: no moments survive from a start with parallel spins.", "Band gap (SCAN): 0.89 eV, indirect, from a point near k = (0.4, 0.49, −0.55) to Γ. The least direct gap is 1.18 eV, at a point near k = (0.43, 0.48, −0.55). Here k is in the reciprocal axes of the conventional cell."]}, "run_times": {"this_calculation": ["VASP, SCAN single point (12 atoms, 3×3×3 k-mesh, spin-polarised, light settings): 4.8 min on 4 vCPUs (AMD EPYC).", "VASP, SCAN single point (12 atoms, 96 k-points): 2.4 min on 16 vCPUs (AMD EPYC).", "The learned potential PET-OMat, finite-difference Hessian to precondition DFT's relaxation (12 atoms): 11 s on 4 vCPUs (AMD EPYC).", "VASP, SCAN relaxation (12 atoms, 3×3×3 k-mesh, 4 steps): 3.7 min on 16 vCPUs (Intel Xeon).", "VASP, SCAN single point with band energies (12 atoms, 96 k-points, bands at 356 k-points): 18 min on 16 vCPUs (AMD EPYC).", "Together these used 6.7 vCPU-hours."]}}